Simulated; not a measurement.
{"formula": "Sc3Ir4Ga", "space_group": "Pmmm", "property": "relaxed structure and formation energy", "method": {"name": "r²SCAN", "program": "our DFT code", "known_error": "On alloys and other crystals with few anions or none in our tests, it missed measured formation enthalpies by 0.05 eV per atom and volumes by 1.5% on average. Its competing phases and elements may have used one too. Put on one zero, their energies agreed within 0.13 meV per atom in nine of ten, but about one magnetic run in fifty ended in another state."}, "notes": ["A learned potential took the relaxation's first steps, and DFT finished it. No distortion of lower symmetry was looked for, except any that an order of spins or orbitals brings, so the crystal may be unstable against one.", "The values with spin–orbit coupling rest on a further run, with no atom moved. All the others leave it out. In our tests on six compounds, our DFT code and VASP differed by 0.01 eV per atom on average in the coupling's effect on the formation energy.", "The hull is built from a list of measured and predicted phases of these elements, in the same method. Most of those were relaxed by a learned potential and then loosely by DFT, which in a few left the potential's cell as it was.", "In our tests the cohesive energies of 22 transition metals missed by 0.4 eV per atom on average, and a compound carries its elements' errors in proportion.", "The states at the Fermi level are averaged over about 0.1 eV.", "A label such as Sc1 counts that element's sites, in the structure's order.", "The formation energy is relative to hcp Sc (ferromagnetic in r²SCAN, unlike the real metal; the moments lower it by about 40 meV per atom), fcc Ir and α-Ga."], "structure": {"cell": {"a": 3.222, "b": 4.429, "c": 8.858}, "sites": [["Sc", "1a", 0, 0, 0], ["Sc", "2r", 0, 0.5, 0.2573], ["Ir", "1f", 0.5, 0.5, 0], ["Ir", "1h", 0.5, 0.5, 0.5], ["Ir", "2s", 0.5, 0, 0.2595], ["Ga", "1c", 0, 0, 0.5]], "relaxed_in": "r²SCAN", "before_relaxation": {"source": "a calculated one from the Alexandria database", "space_group": "Pmmm", "cell": {"a": 3.335, "b": 4.406, "c": 8.806}, "sites": [["Sc", "1a", 0, 0, 0], ["Sc", "2r", 0, 0.5, 0.2571], ["Ir", "1f", 0.5, 0.5, 0], ["Ir", "1h", 0.5, 0.5, 0.5], ["Ir", "2s", 0.5, 0, 0.2596], ["Ga", "1c", 0, 0, 0.5]]}}, "values": {"formation_energy_eV_per_atom": -0.971, "energy_above_hull_meV_per_atom": 26, "cohesive_energy_eV_per_atom": 6.4, "band_gap_eV": 0.0, "states_at_fermi_level_per_eV_per_atom": 0.13, "unenhanced_sommerfeld_coefficient_mJ_per_K2_per_mol_of_atoms": 0.3, "density_g_per_cm3": 12.79, "volume_Å3_per_atom": 15.8, "magnetic_order": "none", "formation_energy_with_spin_orbit_eV_per_atom": -0.949, "band_gap_with_spin_orbit_eV": 0.0, "states_at_fermi_level_with_spin_orbit_per_eV_per_atom": 0.13, "dimensions_of_bonding": 3, "is_polar": false, "nearest_neighbours_Å": {"Ir–Ga": 2.67, "Sc–Ir": 2.69}, "neighbours": {"Sc1": "8 Ir (4 at 2.74 and 4 at 2.81 Å) and 6 Sc (4 at 3.18 and 2 at 3.22 Å)", "Sc2": "8 Ir (2 at 2.69, 4 at 2.74 and 2 at 2.79 Å), 2 Ga at 3.09 Å and 4 Sc (2 at 3.18 and 2 at 3.22 Å)", "Ir1": "8 Sc (4 at 2.74 and 4 at 2.79 Å) and 6 Ir (4 at 3.19 and 2 at 3.22 Å)", "Ir2": "4 Sc at 2.69 Å, 4 Ga at 2.74 Å and 4 Ir at 3.07 Å", "Ir3": "2 Ga at 2.67 Å, 6 Sc (4 at 2.74 and 2 at 2.81 Å) and 6 Ir (2 at 3.07, 2 at 3.19 and 2 at 3.22 Å)", "Ga": "8 Ir (4 at 2.67 and 4 at 2.74 Å) and 4 Sc at 3.09 Å"}, "shortest_distances_of_other_pairs_Å": {"Ga–Ga": 3.22}, "lowest_mixture_of_other_formulas": [{"formula": "ScIr", "space_group": "Pm-3m", "share_of_atoms": 0.5, "formation_energy_eV_per_atom": -1.122, "structure_is_from": "the Materials Project"}, {"formula": "ScIr2Ga", "space_group": "Fm-3m", "share_of_atoms": 0.5, "formation_energy_eV_per_atom": -0.872, "structure_is_from": "the Materials Project"}], "energy_above_that_mixture_meV_per_atom": 26}, "notes_on_the_results": {"notes": ["Another structure of this formula, one built by analogy with a form of Sc₃Rh₄Ga, in space group R-3m, lies 11 meV per atom below the crystal. That structure has a formation energy of −0.982 eV per atom and 15.8 Å³ per atom, and is listed with 8 atoms in its primitive cell. On its own mesh of k-points, that structure's gap is zero in r²SCAN.", "The relaxed crystal is itself among the listed phases, one from Alexandria.", "No lower state came from starting with parallel spins.", "It has no gap, as the valence and conduction bands overlap, by at least 0.52 eV.", "With spin–orbit coupling it has no gap, as the valence and conduction bands overlap by at least 0.42 eV. Without it there is none, as they overlap by at least 0.52 eV. The two overlaps come from different k-points, so a change in them needn't all be the coupling's."]}, "run_times": {"relaxation_and_ground_state": ["The learned potential PET-MAD, first guess at the structure, which DFT may not use (8 atoms): 13 s on 4 vCPUs (AMD EPYC).", "Our DFT code, r²SCAN single point, 5 runs (8 atoms): from 8 s (240 k-points, light settings) to 25 s (704 k-points) on 4 vCPUs (AMD EPYC), summing to 84 s.", "Our DFT code, r²SCAN relaxation, 2 runs (8 atoms, 5 steps): 7 s (288 k-points) and 14 s (704 k-points) on 16 vCPUs (AMD EPYC).", "Our DFT code, r²SCAN single point with band energies, 2 runs (8 atoms, 378 k-points): 11 s (bands at 318 k-points) and 23 s (bands at 894 k-points) on 16 vCPUs (AMD EPYC).", "Our DFT code, r²SCAN single point with band energies, 2 runs (8 atoms, 378 k-points): 14 s (bands at 26 k-points) and 15 s (bands at 7 k-points) on 4 vCPUs (AMD EPYC).", "Our DFT code, r²SCAN single point with density of states (8 atoms, 180 k-points, 1,440-point k-mesh for the density of states): 11 s on 16 vCPUs (AMD EPYC).", "Our DFT code, r²SCAN+SOC single point with density of states (8 atoms, 180 k-points, 1,440-point k-mesh for the density of states): 1.7 min on 16 vCPUs (AMD EPYC).", "Our DFT code, r²SCAN+SOC single point with band energies (8 atoms, 180 k-points, bands at 15 k-points): 13 s on 16 vCPUs (AMD EPYC).", "Together these used 57 vCPU-minutes."]}}